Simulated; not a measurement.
{"property": "hyperfine couplings of a paramagnetic defect, as ESR and ENDOR would see them", "host": "monoclinic HfO₂", "formula": "HfO2", "defect": "La on a site of Hf next to an interstitial Li", "symbol": "La_Hf–Li_i", "charge": 1, "spin_S": "1/2", "method": "Every coupling is calculated by DFT, and not measured, in the plane-wave PAW program VASP 6.6.1 (a patched build), with the tensors as in Szász, Hornos, Marsman and Gali (Phys. Rev. B 88, 075202). Each is under its method's name: the screened hybrid HSE06; DD-PBE0, an unscreened hybrid with a share of 1/ε∞ = 0.22 of exact exchange (with ε∞ from r²SCAN in our DFT code); the meta-GGA r²SCAN; or the GGA PBEsol. With less exact exchange a trapped carrier tends to spread further. The cell has 144 sites, on r²SCAN's lattice from our DFT code, with the Γ point alone, a cutoff of 435 eV and the PAW files Hf_sv, La_GW, Li_sv_GW and O. The starting structure and the spin came from an earlier search over sites, shapes and spins, in r²SCAN and HSE06 in our DFT code. HSE06 relaxed it at that spin, aiming at forces under 0.05 eV/Å. Each method was then made self-consistent at that one structure and spin, from HSE06's orbitals. The contact term includes VASP's perturbative term for the core's polarisation at O, which VASP finds with a GGA's potential in every method. It leaves out the frozen core's polarisation at Hf and La. No quadrupole coupling is given for La and Hf, as the field gradient there depends too much on the PAW file or on spin–orbit coupling. The calculation is scalar-relativistic, with no spin–orbit coupling, and so has no g shift and no orbital term. It has no vibrations either. Nuclear spins, moments and abundances are from EasySpin's table, after Stone (IAEA INDC(NDS)-0658 and 0650).", "lab_check": "For nuclei other than transition-metal guests' own, the method passed its check against 73 measured couplings of 45 centres: HSE06's median error in a coupling's size was 7%, with 65 within 30%. DD-PBE0's was 7%, r²SCAN's 10% and PBEsol's 19%. HSE06's median error in 16 measured quadrupole couplings' sizes was 8%, and 58 of 71 centres had the point group of their source's model. Signs weren't checked, and many of the measured values were read from abstracts or from others' tables. Another 8 measured centres have no finished calculation.", "known_error": "In tests in HSE06 on a few centres, the largest coupling of the atom with the most spin changed by up to 7% in a cell twice as large (5 centres, in SiC, AlN, Si₃N₄ and HfO₂), by up to 3% with a higher cutoff and finer grids (9 centres), and by under 1% when relaxed further (10). In the first two of those tests, weaker couplings changed by up to 11% and 6%. All of those were at the Γ point. For five more centres in smaller cells of InGaZnO₄, In₂O₃ and ZnO, three of them at a mean-value point, the higher cutoff and finer grids changed none by over 4%. In narrower gaps the spin reaches further, and the errors are larger: for Se⁺ in Si, in PBEsol, 512 sites on a mesh changed the nearest Si's coupling by about 20%, and a weaker one by over a factor of two. Each PAW file was tested on a few small radicals or free ions, against all-electron X2C in PySCF in the same functional, with the coupling's operator by our own code. Each isotope below has VASP's error in a for the worst test with s-like spin, and for the worst with pure p or d spin, whose a comes from polarisation alone, where there was such a test. Those errors are percentages of the all-electron HSE06 value, and a positive one lies on the side away from zero. With p or d spin, much of r²SCAN's and PBEsol's difference from HSE06 in a is this error in the core's treatment, so b and the atoms' spins compare the functionals more fairly. The field gradients weren't tested in that way. Quadrupole couplings of B, Zn, Ga, Ge and In may be somewhat off. Searching 61 defects again, with three times the random moves, found a lower state at 7 of their 183 stable charges (4%).", "definitions": "Couplings are for H = S·A·I, with the state's whole spin S, and include the sign of the isotope's magnetic moment. The isotropic part a is the contact term. The axial part b is half of the dipolar principal value of largest size, so an axial tensor has a + 2b along its axis and a − b across it. At g = 2, 28.0 MHz splits a line by 1 mT. Vzz is the electric field gradient's principal value of largest size, and η is |Vxx − Vyy|/|Vzz|. In the methods other than HSE06, b and Vzz are from the principal values whose axes lie nearest to HSE06's. An atom's spin is the net spin, in electrons, of all the space that is nearer to it than to any other atom, so a vacancy's is shared among its neighbours. The parts by angular momentum are those within its PAW sphere, which misses much of a diffuse orbital and can take in some of a neighbour's. Places are in Å from the defect's middle. They and the axes are in the Cartesian frame of the primitive cell below. A small v is a vacancy.", "notes": ["The quadrupole coupling of Li may be somewhat too large. "], "structure_in_HSE06": {"in_words": "One Li lies between the sites, with 4 O at 1.83 to 2.02 Å and 3 Hf at 2.58 to 2.75 Å. One La lies on a 7-fold site of Hf, with 7 O at 2.23 to 2.47 Å. Those two atoms are 3.77 Å apart.", "atoms_as_element_x_y_z_spin": ["Li -0.87 -1.46 -0.82 0.00", "La 0.87 1.46 0.82 0.01", "O -0.23 -0.36 -2.13 0.00", "O 0.26 -2.86 -1.11 0.00", "O -2.49 -2.37 -0.18 0.00", "O -1.17 0.24 0.24 0.36", "O -0.19 3.27 1.54 0.00", "O 1.82 -0.03 2.32 0.00", "O 0.21 2.25 -1.31 0.00", "O 2.24 -0.08 -0.48 0.00", "O 2.64 2.75 -0.29 0.00", "O 2.20 2.68 2.49 0.00", "O -0.12 -2.05 1.49 0.01", "O -2.06 -2.54 -2.78 0.00", "Hf -1.94 -1.15 1.51 -0.01", "Hf 1.58 -1.45 -1.91 0.00", "Hf -1.41 -4.09 -1.42 0.00", "O -3.14 0.17 -0.57 0.59", "Hf -1.48 1.25 -1.59 -0.01"]}, "spin_on_all_atoms_by_element": {"HSE06": {"Hf": -0.03, "La": 0.01, "Li": 0.0, "O": 1.02}, "DD-PBE0": {"Hf": -0.03, "La": 0.01, "Li": 0.0, "O": 1.02}, "r²SCAN": {"Hf": -0.03, "La": 0.01, "Li": 0.0, "O": 1.02}, "PBEsol": {"Hf": -0.02, "La": 0.02, "Li": 0.0, "O": 1.01}}, "isotopes": {"¹³⁹La": {"I": "7/2", "γ/2π_MHz/T": 6.061, "Q_barn": 0.2, "natural_abundance_percent": 99.91, "tests_on_radicals": {"with pure d spin": "none", "with s-like spin": {"all_electron_a_in_HSE06_MHz": 2920, "VASP's_error_percent": {"HSE06": -8, "r²SCAN": -11, "PBEsol": -17}}, "VASP's_error_in_b_in_HSE06_percent": -2}}, "⁷Li": {"I": "3/2", "γ/2π_MHz/T": 16.548, "Q_barn": -0.04, "natural_abundance_percent": 92.41, "tests_on_radicals": {"with s-like spin": {"all_electron_a_in_HSE06_MHz": 385, "VASP's_error_percent": {"HSE06": -5, "r²SCAN": -7, "PBEsol": -4}}}}, "¹⁷O": {"I": "5/2", "γ/2π_MHz/T": -5.774, "Q_barn": -0.0256, "natural_abundance_percent": 0.038, "tests_on_radicals": {"with s-like spin": {"all_electron_a_in_HSE06_MHz": -275, "VASP's_error_percent": {"HSE06": 3, "r²SCAN": 15, "PBEsol": 6}}, "with pure p spin": {"all_electron_a_in_HSE06_MHz": -58.8, "VASP's_error_percent": {"HSE06": 5, "r²SCAN": 69, "PBEsol": 19}}, "VASP's_error_in_b_in_HSE06_percent": 2}}, "¹⁷⁷Hf": {"I": "7/2", "γ/2π_MHz/T": 1.728, "Q_barn": 3.37, "natural_abundance_percent": 18.6, "tests_on_radicals": {"with pure d spin": "none", "with s-like spin": {"all_electron_a_in_HSE06_MHz": 511, "VASP's_error_percent": {"HSE06": 10, "r²SCAN": 10, "PBEsol": 12}}, "VASP's_error_in_b_in_HSE06_percent": -7}}}, "about_the_shells": "No symmetry was imposed on the runs. The approximate point group has those of the crystal's operations that keep the nearby atoms within 0.07 Å (0.2 Å in a flexible network, if its bonds match), and the main spins and their couplings within 15%, in HSE06 or on a mesh if one was run. Spins and tensors are averaged over it, since the supercell and its k-point often have less symmetry than the defect. Where they split like nuclei by more than that, the group found is too low. A shell is the nuclei of one element that lie about as far from the defect's middle and whose principal values match within about 5% of the largest, by symmetry or by chance. Its values are their mean, and its place, neighbours and axis are those of one of them. Only the defect's own atoms, those with the most spin and the most strongly coupled are given, and none that lies nearly as close to the defect's image in the next cell. The values are for one frozen structure, whose spin can be gathered on fewer atoms than ESR finds. A real centre that hops or tunnels between like distortions shows their average, and one on another of the host's sites may differ.", "approximate_point_group": "C1", "shells": [{"nucleus": "¹³⁹La", "count": 1, "role": "the defect's own", "place_Å": "0.87 1.46 0.82", "from_the_nearest_atom_with_the_most_spin_Å": 4.44, "neighbours": "7 O at 2.23 to 2.47 Å", "spin_on_each_atom": {"HSE06": 0.012, "DD-PBE0": 0.012, "r²SCAN": 0.013, "PBEsol": 0.015}, "spin_in_its_sphere_in_HSE06": {"s": 0.002, "p": 0.008, "d": 0.001, "f": 0.001}, "isotropic_a_MHz": {"HSE06": 63.8, "DD-PBE0": 63.9, "r²SCAN": 75.3, "PBEsol": 53.4}, "axial_b_MHz": {"HSE06": 20.5, "DD-PBE0": 21.0, "r²SCAN": 23.6, "PBEsol": 26.7}, "principal_values_in_HSE06_MHz": [105, 43.5, 43.1], "axis_of_b_in_HSE06": "0.75 0.60 0.27"}, {"nucleus": "⁷Li", "count": 1, "role": "the defect's own", "place_Å": "-0.87 -1.46 -0.82", "from_the_nearest_atom_with_the_most_spin_Å": 2.8, "neighbours": "4 O at 1.83 to 2.02 Å and 3 Hf at 2.58 to 2.75 Å", "spin_on_each_atom": {"HSE06": -0.004, "DD-PBE0": -0.004, "r²SCAN": -0.003, "PBEsol": -0.003}, "isotropic_a_MHz": {"HSE06": -1.53, "DD-PBE0": -1.48, "PBEsol": -1.25}, "axial_b_MHz": {"HSE06": 1.47, "DD-PBE0": 1.46, "r²SCAN": 1.42, "PBEsol": 1.33}, "principal_values_in_HSE06_MHz": [-3.58, -2.42, 1.41], "axis_of_b_in_HSE06": "-0.42 0.81 0.40", "quadrupole_coupling_eQVzz/h_MHz": {"HSE06": -0.24, "DD-PBE0": -0.24, "r²SCAN": -0.25, "PBEsol": -0.24}, "η_in_HSE06": 0.79}, {"nucleus": "¹⁷O", "count": 1, "role": "the one with the most spin in HSE06", "place_Å": "-3.14 0.17 -0.57", "neighbours": "1 O at 2.13 Å and 4 Hf at 2.18 to 2.73 Å", "spin_on_each_atom": {"HSE06": 0.587, "DD-PBE0": 0.579, "r²SCAN": 0.545, "PBEsol": 0.485}, "spin_in_its_sphere_in_HSE06": {"s": 0.013, "p": 0.501}, "isotropic_a_MHz": {"HSE06": -70.8, "DD-PBE0": -67.2, "r²SCAN": -98.8, "PBEsol": -47.9}, "core's_part_of_a_in_HSE06_MHz": 82.0, "axial_b_MHz": {"HSE06": -95.5, "DD-PBE0": -94.2, "r²SCAN": -89.3, "PBEsol": -77.1}, "principal_values_in_HSE06_MHz": [-262, 25.3, 24.1], "axis_of_b_in_HSE06": "0.86 -0.17 0.48", "quadrupole_coupling_eQVzz/h_MHz": {"HSE06": -9.23, "DD-PBE0": -9.08, "r²SCAN": -8.28, "PBEsol": -6.92}, "η_in_HSE06": 0.12}, {"nucleus": "¹⁷O", "count": 1, "place_Å": "-1.17 0.24 0.24", "from_the_nearest_atom_with_the_most_spin_Å": 2.13, "neighbours": "1 Li at 2.02 Å, 2 Hf at 2.03 to 2.11 Å, 1 O at 2.13 Å and 1 La at 2.45 Å", "spin_on_each_atom": {"HSE06": 0.365, "DD-PBE0": 0.366, "r²SCAN": 0.359, "PBEsol": 0.346}, "spin_in_its_sphere_in_HSE06": {"s": 0.009, "p": 0.317}, "isotropic_a_MHz": {"HSE06": -57.1, "DD-PBE0": -54.1, "r²SCAN": -70.7, "PBEsol": -37.4}, "core's_part_of_a_in_HSE06_MHz": 52.6, "axial_b_MHz": {"HSE06": -61.4, "DD-PBE0": -61.4, "r²SCAN": -60.4, "PBEsol": -55.6}, "principal_values_in_HSE06_MHz": [-180, 4.99, 3.73], "axis_of_b_in_HSE06": "0.95 0.05 0.30", "quadrupole_coupling_eQVzz/h_MHz": {"HSE06": -5.47, "DD-PBE0": -5.47, "r²SCAN": -5.19, "PBEsol": -4.81}, "η_in_HSE06": 0.33}, {"nucleus": "¹⁷⁷Hf", "count": 1, "place_Å": "-1.48 1.25 -1.59", "from_the_nearest_atom_with_the_most_spin_Å": 2.23, "neighbours": "7 O at 1.99 to 2.26 Å", "spin_on_each_atom": {"HSE06": -0.013, "DD-PBE0": -0.013, "r²SCAN": -0.012, "PBEsol": -0.009}, "spin_in_its_sphere_in_HSE06": {"s": -0.001, "p": -0.001, "d": -0.013}, "isotropic_a_MHz": {"HSE06": -20.1, "DD-PBE0": -19.3, "r²SCAN": -17.4, "PBEsol": -13.6}, "axial_b_MHz": {"HSE06": -0.83, "DD-PBE0": -0.81, "r²SCAN": -0.79, "PBEsol": -0.66}, "principal_values_in_HSE06_MHz": [-21.7, -19.7, -18.8], "axis_of_b_in_HSE06": "0.30 0.72 -0.63"}, {"nucleus": "¹⁷⁷Hf", "count": 1, "place_Å": "-1.94 -1.15 1.51", "from_the_nearest_atom_with_the_most_spin_Å": 2.73, "neighbours": "7 O at 2.03 to 2.73 Å and 1 Li at 2.58 Å", "spin_on_each_atom": {"HSE06": -0.012, "DD-PBE0": -0.011, "r²SCAN": -0.01, "PBEsol": -0.008}, "spin_in_its_sphere_in_HSE06": {"p": -0.001, "d": -0.011}, "isotropic_a_MHz": {"HSE06": -13.7, "DD-PBE0": -13.1, "r²SCAN": -11.8, "PBEsol": -9.16}, "axial_b_MHz": {"HSE06": -0.43, "DD-PBE0": -0.41, "r²SCAN": -0.31, "PBEsol": -0.2}, "principal_values_in_HSE06_MHz": [-14.6, -13.5, -13.1], "axis_of_b_in_HSE06": "0.47 -0.45 0.76"}, {"nucleus": "¹⁷O", "count": 1, "place_Å": "-5.35 -0.32 -2.12", "from_the_nearest_atom_with_the_most_spin_Å": 2.74, "neighbours": "3 Hf at 2.03 to 2.13 Å", "spin_on_each_atom": {"HSE06": 0.022, "DD-PBE0": 0.022, "r²SCAN": 0.028, "PBEsol": 0.034}, "spin_in_its_sphere_in_HSE06": {"s": 0.001, "p": 0.019}, "isotropic_a_MHz": {"HSE06": -4.25, "DD-PBE0": -4.06, "r²SCAN": -5.54, "PBEsol": -2.64}, "core's_part_of_a_in_HSE06_MHz": 3.22, "axial_b_MHz": {"HSE06": -4.08, "DD-PBE0": -4.17, "r²SCAN": -5.03, "PBEsol": -5.65}, "principal_values_in_HSE06_MHz": [-12.4, -0.25, -0.1], "axis_of_b_in_HSE06": "0.75 0.40 0.53", "quadrupole_coupling_eQVzz/h_MHz": {"HSE06": 0.74, "DD-PBE0": 0.69, "r²SCAN": 0.54, "PBEsol": 0.57}, "η_in_HSE06": 0.94}, {"nucleus": "¹⁷⁷Hf", "count": 1, "place_Å": "-4.08 1.65 0.79", "from_the_nearest_atom_with_the_most_spin_Å": 2.21, "neighbours": "7 O at 2.01 to 2.21 Å", "spin_on_each_atom": {"HSE06": -0.005, "DD-PBE0": -0.005, "r²SCAN": -0.005, "PBEsol": -0.004}, "spin_in_its_sphere_in_HSE06": {"d": -0.004}, "isotropic_a_MHz": {"HSE06": -9.75, "DD-PBE0": -9.49, "r²SCAN": -10.1, "PBEsol": -8.76}, "axial_b_MHz": {"HSE06": -0.41, "DD-PBE0": -0.39, "r²SCAN": -0.4, "PBEsol": -0.27}, "principal_values_in_HSE06_MHz": [-10.6, -9.4, -9.27], "axis_of_b_in_HSE06": "-0.61 0.69 0.38"}], "agreement_between_methods": {"about": "Each is against HSE06. The overlap is 1 − Σ|s − s′|/Σ(|s| + |s′|) over all atoms, and is 1 where their spins are the same. The counts and the mean are over the shells above that have a principal value of 5 MHz or more in HSE06, and the mean is of the changes' sizes, in the principal value whose axis lies nearest to that of HSE06's largest. DD-PBE0 has nearly HSE06's share of exact exchange in this host, so their agreement is little test.", "DD-PBE0": {"overlap_of_the_atoms'_spins": 0.99, "shells_with_the_same_sign_of_a": "7 of 7", "same_strongest_shell": true, "mean_change_in_the_largest_principal_value_percent": 2}, "r²SCAN": {"overlap_of_the_atoms'_spins": 0.95, "shells_with_the_same_sign_of_a": "7 of 7", "same_strongest_shell": true, "mean_change_in_the_largest_principal_value_percent": 12}, "PBEsol": {"overlap_of_the_atoms'_spins": 0.89, "shells_with_the_same_sign_of_a": "7 of 7", "same_strongest_shell": true, "mean_change_in_the_largest_principal_value_percent": 19}}, "host_crystal": {"space_group": "P2_1/c", "primitive_cell_Å": ["5.1136 0.0000 -0.0068", "0.0000 5.1816 0.0000", "-0.8647 0.0000 5.2237"], "supercell_matrix": [[-1, 2, -1], [1, 2, 1], [2, -1, -1]], "nearest_image_Å": 12.4}, "run_times": ["a rough start in PBEsol or PBEsol+U, an HSE06 relaxation, and the couplings in HSE06 and then in the three other methods, in VASP (145 atoms): 10,934 s on 16 vCPUs (AMD EPYC)."]}